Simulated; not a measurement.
{"formula": "Li4SnS4", "space_group": "Pnma", "property": "Seebeck coefficient against doping and temperature", "of": {"carriers": "holes"}, "method": {"name": "Boltzmann equation at a constant relaxation time, on r²SCAN's bands with spin–orbit coupling", "program": "The DFT code and BoltzTraP2 26.3.1", "known_error": "In our only tests with gaps over 1 eV in r²SCAN, on three oxides and TiCoSb, whose gaps reach 2.2 eV, it fell short of all 14 measured coefficients, typically by a third. Our checks add no k-points between the lines that a note describes, so a value can occasionally be off by several times what they show, above all where many bands cross near an edge, as in a supercell."}, "notes": ["Each mass is that of one parabolic band with as many holes and the same conductivity or Seebeck coefficient.", "The values without an axis are for grains of all orientations side by side.", "While one sign of carrier conducts, the coefficient depends on how the relaxation time changes with energy, and not on its length. The second set of values has scattering in proportion to the density of states, which in doped crystals missed measurements by more, nearly always falling short, and sometimes had the wrong sign.", "Doping only moves the Fermi level in the static crystal's bands, which is crude at 10²¹ per cm³. Phonon drag and polarons are left out, and whether the crystal can be so doped or so heated isn't calculated.", "The remaining notes are on the crystal's structure and ground state.", "The gap in r²SCAN is typically 20 to 30% too narrow, by our tests."], "caution": "Some of these results are doubtful; see the notes after them.", "values": {"net_doping_per_cm3": [1e+18, 1e+19, 1e+20, 1e+21], "seebeck_coefficient_microvolt_per_K": {"300 K": [544, 349, 179, 77], "600 K": [684, 486, 296, 136], "900 K": [756, 558, 362, 180]}, "seebeck_coefficient_with_scattering_by_density_of_states_microvolt_per_K": {"300 K": [462, 266, 90, 14], "600 K": [580, 382, 192, 42], "900 K": [657, 459, 264, 87]}, "seebeck_coefficient_by_axis_microvolt_per_K": {"a": {"300 K": [553, 357, 178, 59], "600 K": [676, 479, 287, 132], "900 K": [763, 565, 369, 196]}, "b": {"300 K": [610, 416, 244, 95], "600 K": [736, 538, 343, 160], "900 K": [788, 590, 392, 201]}, "c": {"300 K": [523, 327, 155, 65], "600 K": [655, 458, 268, 113], "900 K": [728, 530, 334, 155]}}, "conductivity_over_relaxation_time_1e18_per_ohm_m_s": {"300 K": [0.022, 0.22, 1.9, 13], "600 K": [0.014, 0.14, 1.3, 10], "900 K": [0.0092, 0.092, 0.9, 7.5]}, "conductivity_over_relaxation_time_by_axis_1e18_per_ohm_m_s": {"a": {"300 K": [0.0093, 0.093, 0.85, 4.9], "600 K": [0.0058, 0.058, 0.55, 3.8], "900 K": [0.0038, 0.038, 0.37, 3.0]}, "b": {"300 K": [0.013, 0.13, 1.3, 16], "600 K": [0.013, 0.13, 1.3, 13], "900 K": [0.011, 0.11, 1.1, 9.8]}, "c": {"300 K": [0.044, 0.43, 3.5, 18], "600 K": [0.023, 0.22, 2.1, 13], "900 K": [0.013, 0.13, 1.3, 9.5]}}, "fermi_level_below_the_valence_band_top_eV": {"300 K": [-0.1, -0.04, 0.03, 0.15], "600 K": [-0.28, -0.16, -0.03, 0.11], "900 K": [-0.49, -0.32, -0.14, 0.06]}, "conductivity_mass_in_electron_masses": {"300 K": [1.3, 1.3, 1.5, 2.2], "600 K": [2.0, 2.0, 2.1, 2.8], "900 K": [3.1, 3.1, 3.1, 3.8]}, "seebeck_mass_in_electron_masses": {"300 K": [1.5, 1.5, 1.7, 2.7], "600 K": [2.2, 2.2, 2.3, 2.7], "900 K": [2.6, 2.6, 2.6, 2.7]}, "highest_power_factor_over_relaxation_time_1e10_W_per_m_K2_s": {"300 K": 8.6, "600 K": 19, "900 K": 24}, "doping_at_that_power_factor_per_cm3": {"300 K": 6e+20, "600 K": 7e+20, "900 K": 1e+21}, "seebeck_coefficient_at_that_power_factor_microvolt_per_K": {"300 K": 101, "600 K": 157, "900 K": 180}, "gap_of_these_bands_eV": 2.86}, "structure": {"cell": {"a": 14.254, "b": 7.89, "c": 6.349}, "sites": [["Li", "4a", 0, 0, 0], ["Li", "4c", 0.0911, 0.25, 0.3732], ["Li", "8d", 0.1775, 0.5041, 0.822], ["Sn", "4c", 0.4084, 0.25, 0.8578], ["S", "4c", 0.0692, 0.25, 0.7648], ["S", "4c", 0.418, 0.25, 0.2342], ["S", "8d", 0.1603, 0.0003, 0.2135]], "relaxed_in": "r²SCAN", "starting_structure": "a calculated one from the Materials Project"}, "ground_state": {"method": "r²SCAN", "program": "dft", "energy_above_hull_meV_per_atom": 0, "magnetic_order": "none"}, "notes_on_the_results": {"notes": ["The bands have a gap of 2.86 eV, against a gap of 2.87 eV without spin–orbit coupling.", "The sums count the calculated bands' states within 1.2 eV of the band edges, with BoltzTraP2's limit on the Fermi function's argument (fd._FD_XMAX) set to 60. For the second set, our script finds the mean squared velocity at each energy in bins of 0.005 meV, on up to eight randomly shifted k-meshes.", "BoltzTraP2 interpolated the bands from 612 k-points that symmetry leaves distinct, and misses further points near the edges by about 1 meV. The crystal's lattice planes lie up to 14.3 Å apart, so each k-point near a band edge was put on a line of 16 across the zone, at right angles to those planes. As a check, the sums were repeated with lines of half as many, and with a Fourier series that is smoother from one line to the next, each time with other random shifts. That changes the given tables of Seebeck coefficients and conductivities by 5% or less, with a coefficient's size taken as at least 86 μV/K and at most 500.", "The highest power factor is sought among the dopings of 10¹⁷ to 10²¹ per cm³ that give the coefficient the carriers' own sign, and leave the Fermi level within 0.5 eV of the gap. At 900 K it is still rising at one of those limits.", "The remaining notes are on the crystal's structure and ground state.", "Learned potentials relaxed some other structures of this formula and put them higher, and DFT didn't calculate them, so one may still be lower."]}, "run_times": {"this_property": ["r²SCAN+SOC single point with band energies, 3 runs (36 atoms, 18 k-points): from 33 s (bands at 18 k-points) to 3.2 min (bands at 86 k-points) on 16 vCPUs (Intel Xeon), summing to 6.6 min.", "r²SCAN+SOC single point with band energies, 3 runs (36 atoms, 18 k-points): from 6.0 min (bands at 140 k-points) to 6.9 min (bands at 141 k-points) on 16 vCPUs (Intel Xeon), summing to 20 min.", "BoltzTraP2, band interpolation and Boltzmann transport, 3 runs (36 atoms, 26 bands): from 17 s (321 irreducible k-points) to 29 s (612 irreducible k-points) on 4 vCPUs (AMD EPYC), summing to 72 s.", "Together these used 7.0 vCPU-hours."]}}